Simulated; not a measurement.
{"property": "binding of a point defect to a dislocation", "host": "InP", "host_structure": "zinc-blende", "dislocation": "90° Shockley partial", "burgers_vector": "1/6⟨112⟩, 2.41 Å long", "line": "⟨110⟩", "glide_plane": "{111}", "core": "In core", "form": "glide set, with the double-period reconstruction", "defect": "In vacancy", "series": ["Substitutes for In, and its vacancy, at the 90° Shockley partial (In core; double period) in InP, by defect", "In vacancy at the dislocations of InP, by dislocation"], "definition": "The defect's energy in the perfect crystal less that at its best place found at the core, each over the same cell without it, so that a positive value means attraction. The defect is defined by the atoms added and removed, and may take any shape. The main value has the Fermi level 64% of the way up each method's own gap, which is about as near to the middle as the clean cores stay neutral in HSE06, and on each side the charge that HSE06 makes stable there, among those found. The cores' own bands keep their filling.", "cell": "A periodic cell of 576 atoms, 16.7 Å long along the line, has two straight dislocations of opposite sign, joined by a ribbon of intrinsic stacking fault. Each lies 20 Å from the nearest other, and the cell was strained to cancel its mean stress, except along the line. The two cores are chemically unlike, and can carry opposite charges, which shifts each one's electrostatic potential. One dislocation takes the defect.", "method": "Plane-wave PAW DFT in our DFT code, at 0 K, with no vibrations or spin–orbit coupling. Every run has a cutoff of 330 eV (the middle of its fade, and below the program's default for many elements) and Gaussian smearing of 0.01 eV. r²SCAN relaxed the structures, at its own lattice. The values in HSE06 and a dielectric-dependent r²SCAN hybrid (10.3% exact exchange, which is 1/ε∞ in r²SCAN) are single points on those. Each supercell's energy follows our DFT code's search for lower electronic states, magnetic ones included. The reference is a perfect supercell of 576 atoms with the same length along the line. Forces are under 0.02 eV/Å, at the k-point (¼, ¼, ¼). Charged cells have Kumagai and Oba's correction, with r²SCAN's static permittivity (a mean of 12.7), and the two cells are aligned by the potential at the atoms farthest from the cores. A charge counts only where our own test finds its carriers bound to the defect, and not spread through the cell or along a core. A carrier that only a hybrid's own relaxation would trap is missed.", "search": "At the core the learned potential PET-MAD made 64 relaxations, from unlike sites and from random leaps. At each charge of the main search another learned potential relaxed 44 starts. In 160 more in all, a neighbour had filled the vacancy. DFT relaxed 49 structures: the lowest of those and some sites picked for their strain or bonding, and at other charges its own lowest and some with a bond opened. The perfect crystal was searched likewise, with 26 in DFT.", "known_errors": "This kind of calculation missed its small check against measurements. In Si, r²SCAN binds neutral O 44% and neutral B 90% more strongly than measured, and neutral Au 53% more weakly, though measurements average over sites. A weaker check of sites, mostly against images of nitride alloys, passed with 9 of 10: in eight cases in GaN, AlN and diamond (four from one experiment) r²SCAN puts the solute on the observed side of the core, as its size alone would, and in GaN it picks the dislocation that gathers more Al, but not the one that gathers more Mg. Binding energies in other hosts, and the charge levels, are unchecked. In 15 repeats, a cell with 1.8 times the atoms changed r²SCAN's binding by 0.025 eV (3%) on average, and by up to 0.08 eV (20%) for a charged dopant in GaAs. In 5, a longer line changed it by 0.016 eV (1%) on average. In 29 random cases, two searches from different seeds, one twice as wide and neither with exchanges of atoms, gave main values within 0.05 eV in 25. For a vacancy and an interstitial in SiC they differed by 0.6 and 0.7 eV (19 and 66%). In 6 cases the energy at some charge differed by over 0.1 eV, so the other charges and the levels are less sure. On 67 bindings in 14 semiconductors, r²SCAN in VASP differed by 0.024 eV (2%) on average, and at most by 0.18 eV (43%), for Cu in InP. That leaves out five in which VASP ended in another spin state, and those in which it gave no value. In 58 tests of r²SCAN, PBEsol and RPBE on small cells, these settings gave forces within 0.5% of those at 600 eV with the default cores.", "doubts": ["A charged defect's binding here includes the electrostatic potential of a charged line, which depends on the distance to the other core, and in a real crystal on its screening."], "charge": {"at_the_core": 1, "in_the_perfect_crystal": 1}, "binding_energy_eV": {"r²SCAN": 2.26, "HSE06": 2.3, "dielectric-dependent r²SCAN hybrid": 2.35}, "agreement": "All find attraction. They span 0.09 eV, or 4% of their mean size.", "by_charge": {"+3": {"r²SCAN at the core": "2 In + 1 P at 1.92–2.72 Å from the defect's middle, 0.0 μB, but not stable while the clean core is neutral, so the core itself may hold these carriers", "r²SCAN in the perfect crystal": "1 P + 3 In at 2.58–3.09 Å from the defect's middle, 0.0 μB"}, "+2": {"r²SCAN at the core": "2 In + 1 P at 1.96–2.72 Å from the defect's middle, 1.0 μB, but not stable while the clean core is neutral, so the core itself may hold these carriers", "r²SCAN in the perfect crystal": "3 In + 1 P at 2.59–2.72 Å from the defect's middle, 1.0 μB, and metastable, as freeing carriers to a band gains 0.14 eV"}, "+1": {"r²SCAN at the core": "2 In + 1 P at 2.01–2.72 Å from the defect's middle, 0.0 μB", "r²SCAN in the perfect crystal": "3 In + 1 P at 2.10–2.80 Å from the defect's middle, 0.0 μB", "binding_eV": {"r²SCAN": 2.26, "HSE06": 2.3}}, "0": {"r²SCAN at the core": "3 P at 2.05–2.37 Å from the defect's middle, 1.0 μB, and metastable, as freeing carriers to a band gains 0.46 eV", "r²SCAN in the perfect crystal": "3 In + 1 P at 1.89–2.63 Å from the defect's middle, 1.0 μB"}, "−1": {"r²SCAN at the core": "3 P at 2.07–2.39 Å from the defect's middle, 0.0 μB, and metastable, as freeing carriers to a band gains 0.12 eV", "r²SCAN in the perfect crystal": "4 P at 2.24–2.58 Å from the defect's middle, 2.0 μB, and metastable, as freeing carriers to a band gains 0.08 eV"}, "−2": {"r²SCAN at the core": "leaves electrons in a band", "r²SCAN in the perfect crystal": "4 P at 2.24–2.59 Å from the defect's middle, 1.0 μB"}, "−3": {"r²SCAN at the core": "changes the other dislocation's bonds, probably by passing carriers to it", "r²SCAN in the perfect crystal": "4 P at 2.24 Å from the defect's middle, 0.0 μB"}}, "charge_levels": {"about": "Transitions between the charges that count, in eV above the perfect crystal's valence edge, so with no shallow, hydrogen-like ones. HSE06 has only the charges that r²SCAN makes stable, or nearly so, in or near its gap, at the core or in the crystal. The core's are given only within the window in which the clean core stays neutral, as judged by the clean array's bands and by opening a bond to trap two carriers.", "r²SCAN": {"crystal's_gap": 1.03, "in_the_perfect_crystal": {"+3/+1": 0.07, "+1/−3": 0.79}, "window": [0.54, 1.03], "at_the_core": "none found", "binding_eV_with_the_Fermi_level_at_the_window's_ends": [2.26, 1.32]}, "HSE06": {"crystal's_gap": 1.36, "in_the_perfect_crystal": {"+3/+1": 0.39, "+1/−3": 1.08}, "window": [0.82, 1.35], "at_the_core": "none found", "binding_eV_with_the_Fermi_level_at_the_window's_ends": [2.3, 1.21]}}, "structures_in_r²SCAN": {"about": "Of the main states. Atoms are given in Å from the middle of the defect, with z along the line, and at the core y normal to {111}. The crystal's nearest neighbours are 2.56 Å apart.", "clean_core": {"period_ang": 8.35, "in_8.35_ang_of_line": {"rings_of_3_4_5_or_7_atoms": {"5": 4, "7": 8}, "atoms_without_their_four_usual_neighbours": {"In bonded to 1 In and 3 P": 4}}, "shortest_and_longest_bonds_ang": {"In–P": [2.5, 2.69], "In–In": [2.79, 2.79]}, "least_and_greatest_bond_angle_deg": [94, 139]}, "at_the_core": {"ang_from_the_core's_middle": 1.2, "side": "level with its middle", "nearest_atoms": "2 In + 1 P at 2.01–2.72 Å from the defect's middle", "moment_added_to_the_cell_muB": 0.0, "charge_correction_eV": 0.06, "shape": "An atom of the other element has filled the vacancy, which leaves an antisite and a vacancy of that element.", "atoms": ["In 0.92 0.82 1.59", "In -1.89 0.90 0.60", "P 0.31 1.09 -2.47", "In 0.88 -2.76 0.35", "P -3.24 0.10 -1.51", "P -1.62 -3.26 0.39", "In 3.62 0.91 0.44", "P 0.76 3.26 -2.04", "P 0.83 3.38 2.26", "In -2.89 -2.42 -1.75", "P -3.31 0.09 2.60", "In -0.30 4.27 0.18", "P 2.19 -3.23 -1.78", "In -2.11 1.14 -3.56", "P -2.65 3.40 0.31", "P 1.61 0.03 4.08", "P 1.51 0.25 -4.15", "In -2.91 -2.43 2.53"]}, "in_the_perfect_crystal": {"nearest_atoms": "3 In + 1 P at 2.10–2.80 Å from the defect's middle", "moment_added_to_the_cell_muB": 0.0, "charge_correction_eV": 0.06, "shape": "An atom of the other element has filled the vacancy, which leaves an antisite and a vacancy of that element.", "atoms": ["In -0.95 0.47 1.82", "In -0.04 -2.10 0.27", "P -1.23 0.89 -2.16", "In 2.66 0.89 0.08", "P -1.14 3.13 1.97", "P 1.11 -3.21 -1.88", "P -3.38 0.16 -2.22", "P -3.50 -0.02 2.03", "P -2.34 -3.31 0.03", "P -0.22 0.16 -4.05", "P -1.28 3.15 -2.24", "P 3.57 -0.01 -2.08", "P 2.37 3.39 -0.01", "P 0.01 -0.04 4.18", "P 1.20 -3.39 2.14", "P 3.64 -0.04 2.18"]}}, "run_times": ["r²SCAN relaxation of the host alone in the dipole's cell, with a search for lower electronic states, in our DFT code (576 atoms): 53 s on one H100.", "a search of a defect's sites and shapes, with the learned potential PET-MAD, 2 runs (576 atoms): 326 to 350 s each on 16 vCPUs (AMD EPYC).", "r²SCAN relaxation of the defect in the dipole's cell, with a search for lower electronic states, in our DFT code, 49 runs (575 atoms): 48 to 271 s each on one H100.", "relaxations with a learned potential, and not DFT, 23 runs (575 atoms): 4 to 15 s each on one shared H100.", "HSE06 single point of the defect in the dipole's cell, with a search for lower electronic states, in our DFT code, 4 runs (575 atoms): 114 to 130 s each on one H100.", "HSE06 single point of the host alone in the dipole's cell, with a search for lower electronic states, in our DFT code (576 atoms): 114 s on one H100.", "r²SCAN relaxation of carriers that the clean core traps, in the dipole's cell, with a search for lower electronic states, in our DFT code (576 atoms): 54 s on one H100.", "HSE06 single point of carriers that the clean core traps, in the dipole's cell, with a search for lower electronic states, in our DFT code (576 atoms): 113 s on one H200.", "r²SCAN relaxation of carriers that the clean core traps, in the dipole's cell, with a search for lower electronic states, in our DFT code (576 atoms): 85 s on one H200.", "dielectric-dependent r²SCAN hybrid single point of the defect in the dipole's cell, with a search for lower electronic states, in our DFT code (575 atoms): 152 s on one H100.", "dielectric-dependent r²SCAN hybrid single point of the host alone in the dipole's cell, with a search for lower electronic states, in our DFT code (576 atoms): 139 s on one H200.", "r²SCAN relaxation of the host alone in the perfect supercell, with a search for lower electronic states, in our DFT code (576 atoms): 46 s on one H100.", "r²SCAN relaxation of the defect in the perfect supercell, with a search for lower electronic states, in our DFT code, 11 runs (575 atoms): 55 to 351 s each on one H200.", "r²SCAN relaxation of the defect in the perfect supercell, with a search for lower electronic states, in our DFT code, 15 runs (575 atoms): 50 to 149 s each on one H100.", "HSE06 single point of the defect in the perfect supercell, with a search for lower electronic states, in our DFT code, 3 runs (575 atoms): 114 to 131 s each on one H100.", "HSE06 single point of the host alone in the perfect supercell, with a search for lower electronic states, in our DFT code (576 atoms): 111 s on one H200.", "HSE06 single point of the defect in the perfect supercell, with a search for lower electronic states, in our DFT code (575 atoms): 113 s on one H200.", "dielectric-dependent r²SCAN hybrid single point of the defect in the perfect supercell, with a search for lower electronic states, in our DFT code (575 atoms): 159 s on one H100.", "dielectric-dependent r²SCAN hybrid single point of the host alone in the perfect supercell, with a search for lower electronic states, in our DFT code (576 atoms): 148 s on one H200."]}